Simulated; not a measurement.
{"material": "amorphous SiO₂/largely crystalline HfO₂ with an oxide layer of Y, at 3.6×10¹⁴ cations/cm²", "family": "thinner and thicker dipole layers between amorphous silica and largely crystalline hafnia", "design": {"dopant": "Y", "codopant": null, "share": 50, "cations": 4}, "added_cations_1e14_per_cm2": {"Y": 3.63}, "method": "Learned potentials made this structure. NEP89 quenched the two films, and PET-MAD relaxed them, and then, with every mass set to 25 u, melted the middle of the stack at 5000 K, held it at 3200 K for 4.5 ps, cooled it to 1400 K in 9 ps and then to 100 K, and relaxed it. r²SCAN at 500 eV (PAW, Γ point, dipole correction) then relaxed it for up to 12 steps, towards 0.12 eV/Å. Atoms tagged 0 stayed where the potentials put them, and those tagged 2 moved as one body. The undoped stacks' and crystalline oxides' values were calculated beforehand in the DFT code, with the same PAW files. A threshold shift is the vacuum step of a blank, which is the same stack with a layer of HfO₂, less this stack's. The blank's layer has as many cations as this one. What HSE06 adds to the blank is taken from a blank with eight. No cell was tested for whether bonds still join the silica to the hafnia.", "check_against_measurements": "At this dose the method failed its check. With La, Al and Y, mean shifts from the blank were 0.165 V off, where predicting no shift gives 0.166, though the three came out in the measured order. From the stack with no layer, which wasn't the check's zero, they were 0.05 V off. The measured values were interpolated or scaled from other doses, and the other elements and quantities are unchecked at this one. Measured with Y alone, in other stacks: −0.14 V for 0.1 nm of its oxide, and −0.22 V for 0.7 nm (Zheng et al., IEEE Transactions on Electron Devices, 2022).", "limits": "There is no silicon channel, gate metal or fixed charge, and the layer was put at the interface by hand. The potentials have no explicit long-range electrostatics. PET-MAD's energies favour large dipoles more than r²SCAN's do, so it probably exaggerates differences between layers. The slab's free faces can set its gap. The melt's height is fixed by an assumed volume for each oxide, which the added thickness mostly repeats.", "note": "This is one small glass. Its step scatters from glass to glass by 0.6 to 1.2 V, depending on the layer, so only the mean of many is a prediction. A state's shares are as the DFT code divides it among the atoms, and another division would give other shares.", "zero_of_the_shifts": "The blank only adds HfO₂ to HfO₂, which should shift nothing, yet its vacuum step lies 0.21 ± 0.05 V from that of the stack with no layer, for an unknown cause. So the zero of these shifts is unsure by about that much, and those from the blank were mostly more negative than the measured ones. This layer's mean shift is negative from the blank and positive from the stack with no layer, so the calculation doesn't show which way it moves a threshold.", "threshold_shift_of_all_cells_V": {"mean": -0.165, "standard_error": 0.071, "cells": 128, "mean_from_the_stack_with_no_layer": 0.048}, "r2SCAN": {"vacuum_step_hafnia_less_silica_eV": -0.767, "slab_gap_eV": 4.326, "highest_filled_state_shares": {"O": 0.96, "Si": 0.0, "Hf": 0.04, "Y": 0.0}, "lowest_empty_state_shares": {"O": 0.45, "Si": 0.0, "Hf": 0.54, "Y": 0.01}, "threshold_shift_V": -0.636, "largest_force_left_eV_per_angstrom": 0.056, "dopants": {"Y": {"effective_coordination_number": 5.25, "oxygen_bond_angstrom": 2.243, "share_of_its_oxygens_on_Si": 0.37, "share_of_its_oxygens_on_Hf": 0.84}}, "Si_O_Si_bridges": 44, "oxygens_on_one_Si": 8, "O_O_bonds": 0}, "structure_from_the_learned_potentials": {"cell_angstrom": [10.5, 10.5, 28.0], "elements": "O O O Si O Si Si Si Si O O O Si O O Si O O Si O Si O O Si O Si O Si O Si O O O O O Si O O Si O Si O O O O O O Si O O O O O O O Si O Si Si Si Si O Si O O O O O Si O O O O Hf O Hf Hf O O O O O O O O O Hf Hf O O O Hf O Hf O O O O Hf O Hf O O O Hf O Hf Hf O O O O Hf Hf Hf O Hf Hf O Hf O O O Hf Hf Hf O O O Hf O Hf O O O O O O O O Hf O O O O O Y Y O O Y O Y O", "tags": "1010011110010111110000110000100011111101010100100001000111101011010101002212212212222111212111222221221121112122122111121111221212211121211112221111111111", "positions_angstrom": [[2.596, 5.159, 10.452], [8.64, 5.703, 7.762], [1.875, 9.712, 9.394], [5.654, 4.928, 6.953], [6.681, 10.021, 9.062], [5.381, 0.411, 9.003], [0.396, 3.743, 13.279], [2.802, 4.677, 11.963], [1.459, 4.74, 9.409], [6.353, 4.644, 8.399], [8.553, 8.902, 7.644], [3.215, 3.091, 11.956], [1.719, 0.686, 8.744], [9.638, 1.243, 14.711], [7.97, 7.465, 12.774], [9.984, 10.271, 14.136], [5.149, 0.961, 10.528], [9.653, 10.328, 12.545], [2.967, 1.622, 6.174], [2.766, 3.223, 5.863], [8.082, 9.222, 9.142], [2.188, 3.916, 8.232], [7.748, 7.944, 10.114], [2.131, 1.809, 11.658], [8.873, 7.211, 5.615], [7.969, 4.474, 8.609], [9.904, 9.843, 5.603], [2.728, 4.519, 6.817], [9.443, 1.992, 10.802], [0.227, 0.651, 6.144], [0.451, 7.987, 6.985], [4.494, 1.259, 5.681], [5.057, 0.885, 13.238], [9.05, 10.154, 10.042], [8.255, 4.361, 10.181], [3.137, 8.713, 9.274], [1.733, 1.684, 10.065], [5.713, 6.974, 11.532], [8.563, 2.838, 6.221], [2.587, 0.412, 12.219], [8.208, 5.837, 6.192], [7.412, 1.086, 11.903], [2.876, 1.287, 7.768], [6.226, 9.368, 11.886], [8.455, 3.114, 7.835], [5.592, 3.574, 6.087], [9.439, 3.996, 12.525], [9.53, 8.482, 6.431], [0.432, 0.506, 7.76], [6.58, 5.996, 6.144], [1.726, 0.815, 5.482], [4.295, 9.712, 8.708], [4.114, 5.325, 7.078], [0.811, 6.047, 8.771], [7.326, 1.817, 5.806], [7.016, 7.942, 11.593], [3.446, 8.022, 10.735], [5.903, 0.461, 11.922], [4.208, 7.309, 11.993], [1.43, 6.865, 7.519], [8.869, 0.595, 11.351], [1.761, 5.754, 6.368], [9.439, 3.572, 10.936], [0.317, 4.014, 10.249], [8.563, 4.352, 5.536], [3.91, 8.033, 13.467], [5.712, 1.647, 7.92], [3.798, 5.798, 12.51], [5.797, 2.002, 6.349], [6.874, 1.877, 15.098], [2.737, 7.598, 8.149], [9.898, 2.016, 5.84], [8.266, 3.088, 20.704], [9.74, 10.086, 22.089], [5.926, 7.794, 15.419], [9.742, 3.087, 22.089], [1.903, 8.336, 20.986], [7.349, 1.205, 18.933], [0.536, 4.835, 22.457], [3.016, 6.586, 20.701], [7.71, 6.798, 17.016], [5.737, 6.588, 20.507], [8.595, 1.338, 22.518], [3.344, 4.837, 22.515], [8.264, 6.59, 20.705], [2.509, 9.664, 16.629], [6.585, 1.34, 17.151], [0.611, 8.628, 16.278], [0.535, 8.337, 22.46], [7.612, 8.411, 18.962], [5.736, 10.087, 20.508], [3.521, 9.851, 18.389], [1.046, 9.843, 14.49], [8.917, 6.698, 18.626], [0.49, 3.086, 20.501], [5.784, 1.336, 22.464], [3.018, 3.087, 20.701], [8.596, 8.339, 22.518], [4.49, 3.086, 22.091], [0.025, 10.464, 17.019], [7.153, 1.338, 20.993], [3.343, 1.338, 22.514], [7.742, 10.075, 16.96], [0.915, 2.346, 12.646], [7.155, 4.838, 20.991], [9.348, 9.007, 14.971], [3.479, 6.599, 18.452], [1.558, 1.265, 16.871], [0.487, 10.086, 20.502], [5.026, 5.955, 17.215], [0.488, 6.587, 20.502], [8.596, 4.839, 22.517], [9.073, 10.128, 18.537], [7.151, 8.338, 20.994], [1.905, 4.835, 20.986], [2.46, 1.087, 18.629], [4.31, 6.625, 15.169], [6.397, 8.548, 17.247], [2.27, 5.085, 18.705], [4.487, 10.086, 22.092], [2.308, 8.255, 18.876], [1.497, 4.872, 12.926], [10.46, 6.762, 15.783], [6.609, 4.756, 17.063], [1.904, 1.337, 20.985], [9.74, 6.587, 22.089], [10.052, 8.268, 18.076], [5.785, 4.836, 22.462], [8.292, 2.876, 17.078], [4.488, 6.585, 22.092], [5.739, 3.086, 20.507], [8.585, 2.892, 15.126], [0.593, 2.94, 17.323], [2.695, 6.773, 16.43], [3.342, 8.337, 22.513], [4.826, 8.256, 18.443], [0.535, 1.338, 22.457], [9.887, 1.317, 19.075], [7.56, 4.847, 18.852], [7.644, 4.749, 15.274], [9.519, 3.158, 18.722], [3.015, 10.087, 20.702], [8.264, 10.088, 20.705], [5.783, 8.337, 22.466], [5.147, 10.432, 17.182], [0.016, 3.871, 14.832], [3.203, 10.2, 14.068], [4.793, 2.66, 14.743], [5.501, 3.068, 16.968], [2.943, 1.636, 15.386], [1.06, 5.048, 16.695], [4.629, 4.78, 14.802], [8.387, 6.968, 14.796], [10.055, 5.13, 18.227]]}, "structure_after_r2SCAN": {"cell_angstrom": [10.5, 10.5, 28.0], "elements": "O O O Si O Si Si Si Si O O O Si O O Si O O Si O Si O O Si O Si O Si O Si O O O O O Si O O Si O Si O O O O O O Si O O O O O O O Si O Si Si Si Si O Si O O O O O Si O O O O Hf O Hf Hf O O O O O O O O O Hf Hf O O O Hf O Hf O O O O Hf O Hf O O O Hf O Hf Hf O O O O Hf Hf Hf O Hf Hf O Hf O O O Hf Hf Hf O O O Hf O Hf O O O O O O O O Hf O O O O O Y Y O O Y O Y O", "tags": "1010011110010111110000110000100011111101010100100001000111101011010101002212212212222111212111222221221121112122122111121111221212211121211112221111111111", "positions_angstrom": [[2.712, 5.191, 10.37], [8.64, 5.703, 7.762], [1.883, 9.714, 9.387], [5.654, 4.928, 6.953], [6.681, 10.021, 9.062], [5.392, 0.416, 8.986], [0.579, 3.686, 13.177], [2.94, 4.687, 11.87], [1.507, 4.768, 9.409], [6.353, 4.644, 8.399], [8.553, 8.902, 7.644], [3.372, 3.11, 11.852], [1.719, 0.686, 8.744], [9.856, 1.18, 14.537], [8.122, 7.372, 12.592], [10.202, 10.204, 13.973], [5.222, 0.961, 10.513], [9.816, 10.285, 12.393], [2.967, 1.622, 6.174], [2.766, 3.223, 5.863], [8.082, 9.222, 9.142], [2.188, 3.916, 8.232], [7.794, 7.891, 10.011], [2.315, 1.793, 11.581], [8.873, 7.211, 5.615], [7.969, 4.474, 8.609], [9.904, 9.843, 5.603], [2.728, 4.519, 6.817], [9.565, 1.971, 10.684], [0.227, 0.651, 6.144], [0.451, 7.987, 6.985], [4.494, 1.259, 5.681], [5.235, 0.828, 13.17], [9.103, 10.136, 9.964], [8.306, 4.333, 10.175], [3.154, 8.734, 9.236], [1.793, 1.705, 10.028], [5.79, 6.946, 11.414], [8.563, 2.838, 6.221], [2.818, 0.403, 12.087], [8.208, 5.837, 6.192], [7.543, 1.081, 11.806], [2.876, 1.287, 7.768], [6.379, 9.335, 11.803], [8.455, 3.114, 7.835], [5.592, 3.574, 6.087], [9.537, 3.851, 12.52], [9.53, 8.482, 6.431], [0.432, 0.506, 7.76], [6.58, 5.996, 6.144], [1.726, 0.815, 5.482], [4.299, 9.738, 8.66], [4.114, 5.325, 7.078], [0.811, 6.047, 8.771], [7.326, 1.817, 5.806], [7.11, 7.886, 11.497], [3.514, 8.044, 10.671], [6.049, 0.425, 11.846], [4.306, 7.333, 11.889], [1.43, 6.865, 7.519], [8.996, 0.581, 11.261], [1.761, 5.754, 6.368], [9.512, 3.538, 10.892], [0.398, 4.063, 10.301], [8.563, 4.352, 5.536], [4.101, 8.076, 13.344], [5.712, 1.647, 7.92], [3.866, 5.85, 12.457], [5.797, 2.002, 6.349], [7.1, 1.823, 14.799], [2.737, 7.598, 8.149], [9.898, 2.016, 5.84], [8.59, 3.044, 20.371], [10.064, 10.043, 21.756], [6.203, 7.721, 15.136], [10.065, 3.043, 21.756], [2.226, 8.293, 20.653], [7.706, 1.2, 18.607], [0.859, 4.791, 22.124], [3.339, 6.543, 20.368], [7.992, 6.731, 16.711], [6.06, 6.545, 20.174], [8.918, 1.294, 22.184], [3.667, 4.793, 22.182], [8.588, 6.546, 20.372], [2.826, 9.636, 16.316], [6.898, 1.299, 16.836], [0.941, 8.518, 16.018], [0.859, 8.294, 22.127], [7.916, 8.365, 18.631], [6.059, 10.043, 20.175], [3.836, 9.819, 18.074], [1.273, 9.788, 14.249], [9.216, 6.631, 18.311], [0.813, 3.042, 20.168], [6.107, 1.293, 22.131], [3.341, 3.043, 20.368], [8.919, 8.295, 22.185], [4.813, 3.042, 21.758], [0.32, 10.353, 16.726], [7.476, 1.294, 20.66], [3.666, 1.294, 22.181], [8.042, 10.042, 16.642], [1.095, 2.298, 12.564], [7.478, 4.794, 20.658], [9.614, 8.894, 14.758], [3.794, 6.568, 18.165], [1.78, 1.226, 16.649], [0.81, 10.042, 20.169], [5.301, 5.889, 16.923], [0.811, 6.544, 20.169], [8.92, 4.796, 22.184], [9.382, 10.075, 18.216], [7.474, 8.294, 20.661], [2.228, 4.791, 20.653], [2.762, 1.038, 18.354], [4.566, 6.581, 14.92], [6.708, 8.513, 16.922], [2.608, 5.033, 18.408], [4.81, 10.043, 21.759], [2.618, 8.227, 18.55], [1.601, 4.861, 12.785], [10.768, 6.662, 15.52], [6.894, 4.701, 16.766], [2.227, 1.294, 20.652], [10.064, 6.544, 21.756], [10.357, 8.189, 17.783], [6.108, 4.792, 22.128], [8.562, 2.873, 16.732], [4.811, 6.542, 21.758], [6.062, 3.042, 20.174], [8.77, 2.857, 14.758], [0.898, 2.913, 17.094], [2.96, 6.776, 16.17], [3.666, 8.293, 22.18], [5.136, 8.217, 18.109], [0.858, 1.294, 22.124], [10.234, 1.257, 18.719], [7.851, 4.804, 18.541], [7.824, 4.704, 14.944], [9.777, 3.09, 18.402], [3.338, 10.043, 20.369], [8.587, 10.044, 20.372], [6.106, 8.293, 22.134], [5.444, 10.414, 16.87], [0.238, 3.812, 14.724], [3.424, 10.182, 13.972], [4.99, 2.636, 14.565], [5.777, 3.016, 16.706], [3.124, 1.659, 15.18], [1.384, 4.979, 16.453], [4.806, 4.724, 14.562], [8.704, 6.85, 14.549], [10.35, 5.063, 17.958]]}, "run_times": ["melt and quench of 2 cells with the learned potential PET-MAD, 64 runs (154 atoms): 2,004 to 4,438 s each on 4 vCPUs (AMD EPYC, Intel Xeon).", "r²SCAN relaxation, 128 runs (154 atoms): 98 to 738 s each on 16 vCPUs (AMD EPYC, Intel Xeon).", "HSE06 single point, 4 runs (154 atoms): 364 to 607 s each on 16 vCPUs (AMD EPYC)."]}